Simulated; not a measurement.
{"what": "The passage of one Mo atom through monolayer 1H-WSe₂ with one W vacancy.", "series": ["Metals through monolayer 1H-WSe₂ with one W vacancy (the metal changes)", "Mo through openings in monolayer 1H-WSe₂ (the opening changes)", "Mo through sheets with one metal vacancy (the sheet changes)"], "method": "Plane-wave PAW DFT in our DFT code, with a smooth cutoff about 450 eV, Gaussian smearing of 0.01 eV, a dipole correction and a search for lower electronic states at each minimum and top. Structures, and every value that names no other method, are from r²SCAN+rVV10 on Γ alone, at its own lattice constant. The values of HSE06+rVV10, rev-vdW-DF2, RPBE are single points at those structures, and not their own minima or saddles. HSE06's rVV10 has our DFT code's own fitted damping. RPBE has no dispersion. Each value under energies includes the change that r²SCAN+rVV10 gave on a Γ-centred 3×3 k-mesh. The periodic cell is neutral, with one guest, and the sheet free-standing, with no substrate, metal film or field. Energies are static, with no zero-point or thermal terms, and with collinear spin and no spin–orbit coupling.", "search": "The learned potential PET-MAD-S 1.6 proposed the structures: it dropped the atom on up to ten spots of each face (or of one, where they're alike) and put it at 16 random places in the sheet, all within 2.5 Å of the defect's middle. The minima and tops given here were then relaxed in r²SCAN+rVV10, with every atom free and the cell fixed, the tops by a climbing elastic band. The atom was also dropped into the widest channel, and straight over the potential's best landing, in r²SCAN+rVV10 itself. The path is the lowest over all those hops, which may be joined through copies by symmetry. Hops that looked far lower than the highest weren't climbed. No path was tried on which the atom stays behind in place of one of the sheet's, so a lower route may exist.", "lab_check": "The barriers are unchecked, as we found no measured one for a metal's passage through a known opening. Against related measurements, mostly on supported sheets or bulk crystals, r²SCAN+rVV10 missed two of our marks. Taking a top under the free atom's energy plus 0.3 eV as passable, it gave 4 of 5 reported outcomes (3 of them inferred with DFT's help), but not the only one that was blocked, Au at bilayer silica. For K on graphene it gave a binding 46% (0.46 eV) stronger, and a height just over 7% lower, than those on graphite, against marks of 25% and 7%. It met our marks on 6 bond lengths in graphene's holes (1.2% off on average; 4 are EXAFS fits of N-doped carbon powders) and on adatoms' sites and magnetism (5 of 6 right, but not Co's site).", "known_errors": "The search can miss a lower path or minimum. A second one, with other random starts and twice the effort, moved 5 of 58 random cases' barriers by over 0.1 eV: one down by 0.4 eV (53%), and four up by 8 to 14%. Another learned potential led DFT to a barrier over 0.1 eV lower in 2 of 27 (by 4 to 5%), and to such a deeper minimum in 1 of 28 (by 7% of its binding). Cells about twice as large moved 10 barriers by 0.05 eV on average (1.5% of their mean, but 45% of the smallest), and their binding energies by up to 7%, though the cases that depend most on the k-mesh weren't among them. In 4 cases VASP, on the same structures, differed by up to 0.02 eV in the barrier (at most 8%) and up to 0.13 eV in the binding energy (29% of that one).", "definitions": "A minimum counts if the guest has pulled none of the sheet's atoms from its place and lies within 3.3 Å of the defect's axis, or else only where no other was found. A landing is the lowest such one that an atom dropped from that side relaxed into, which can lie within the sheet, or at which the proposed paths stopped at over 2.2 Å from the middle on that side, if the way from there has the same top. A barrier is the path's top over that landing, so it leaves out the energy to get away again afterwards. The binding energy is the free atom's and the empty sheet's, less that of the deepest minimum that counts, which needn't lie on the path. A height is over the sheet's middle plane, as that lies about the atom. The solid metal is bcc Mo.", "empty_sheet": {"cell": "W26Se54", "unstrained_lattice_constant_A": 3.299, "faces_are_alike": false, "widest_straight_channel_radius_to_the_nuclei_A": 1.87, "cell_moment_muB": {"r²SCAN+rVV10": 0.0, "HSE06+rVV10": 0.0, "rev-vdW-DF2": 0.0, "RPBE": 0.0}, "highest_filled_and_lowest_empty_level_from_the_upper_vacuum_eV": {"r²SCAN+rVV10": [-5.15, -4.73], "HSE06+rVV10": [-5.41, -4.64]}, "about": "This is the lowest form that was found from starts near the plain cut. One whose atoms have hopped to other sites could be lower.", "largest_move_as_the_opening_relaxed_A": 0.28}, "free_atom_moment_muB": {"r²SCAN+rVV10": 6.0, "HSE06+rVV10": 6.0, "rev-vdW-DF2": 6.0, "RPBE": 6.0}, "outcome": "A trap lies on the path, out of which the atom has to climb about 8.0 eV in r²SCAN+rVV10, more than the barrier from above. On the way from below the atom meets a trap, out of which it has to climb about 8.0 eV in r²SCAN+rVV10, more than the barrier from that side. A negative barrier means that those single points put the top's structure under the landing's, so that they show no barrier at that structure. In r²SCAN+rVV10 the opening holds the atom 11.3 eV more tightly than the perfect sheet does, so getting away costs more than passing.", "energies": {"barrier_from_above_eV": {"r²SCAN+rVV10": 0.01, "HSE06+rVV10": -0.04, "rev-vdW-DF2": 0.03, "RPBE": 0.03}, "barrier_from_below_eV": {"r²SCAN+rVV10": 0.01, "HSE06+rVV10": -0.03, "rev-vdW-DF2": 0.02, "RPBE": 0.03}, "binding_energy_eV": {"r²SCAN+rVV10": 11.99, "HSE06+rVV10": 12.59, "rev-vdW-DF2": 12.41, "RPBE": 11.18}, "top_over_the_free_atom_eV": {"r²SCAN+rVV10": -3.94, "HSE06+rVV10": -4.2, "rev-vdW-DF2": -4.16, "RPBE": -3.21}, "top_over_the_deepest_minimum_eV": {"r²SCAN+rVV10": 8.04, "HSE06+rVV10": 8.4, "rev-vdW-DF2": 8.25, "RPBE": 7.97}, "deepest_minimum_over_the_solid_metal_eV": {"r²SCAN+rVV10": -6.0}, "top_over_the_solid_metal_eV": {"r²SCAN+rVV10": 2.05}, "deepest_minimum_over_an_adatom_on_the_perfect_sheet_eV": {"r²SCAN+rVV10": -11.26, "HSE06+rVV10": -11.84, "rev-vdW-DF2": -11.58, "RPBE": -10.93}, "top_over_an_adatom_on_the_perfect_sheet_eV": {"r²SCAN+rVV10": -3.22, "HSE06+rVV10": -3.44, "rev-vdW-DF2": -3.33, "RPBE": -2.96}}, "agreement": {"barrier_from_above": "The 4 functionals span 0.07 eV, and differ in sign.", "binding_energy": "The 4 functionals span 1.41 eV (12% of r²SCAN+rVV10's value), and agree on the sign.", "top_over_the_free_atom": "The 4 functionals span 0.99 eV (25% of r²SCAN+rVV10's value), and agree on the sign."}, "landing_from_above": {"height_A": 2.42, "nearest_neighbours_A": {"Se": [2.37, 2.37, 2.37]}, "guest_hirshfeld_moment_muB": 2.39, "guest_bader_charge_e": 0.98, "largest_move_of_a_sheet_atom_A": 0.55, "cell_moment_muB": {"r²SCAN+rVV10": 0.0, "HSE06+rVV10": 0.0, "rev-vdW-DF2": 0.0, "RPBE": 0.0}, "highest_filled_and_lowest_empty_level_from_the_upper_vacuum_eV": {"r²SCAN+rVV10": [-4.77, -4.21], "HSE06+rVV10": [-4.99, -4.05]}}, "landing_from_below": {"height_A": -2.4, "nearest_neighbours_A": {"Se": [2.37, 2.37, 2.37]}, "guest_hirshfeld_moment_muB": 2.4, "guest_bader_charge_e": 0.98, "largest_move_of_a_sheet_atom_A": 0.68, "cell_moment_muB": {"r²SCAN+rVV10": 0.0, "HSE06+rVV10": 0.0, "rev-vdW-DF2": 0.0, "RPBE": 0.0}, "highest_filled_and_lowest_empty_level_from_the_upper_vacuum_eV": {"r²SCAN+rVV10": [-5.02, -4.45], "HSE06+rVV10": [-5.26, -4.31]}}, "deepest_minimum": {"height_A": 0.0, "nearest_neighbours_A": {"Se": [2.53, 2.53, 2.53, 2.53, 2.53, 2.53], "W": [3.3, 3.3, 3.3, 3.3, 3.3, 3.3]}, "guest_hirshfeld_moment_muB": 0.0, "guest_bader_charge_e": 1.06, "largest_move_of_a_sheet_atom_A": 0.28, "cell_moment_muB": {"r²SCAN+rVV10": 0.0, "HSE06+rVV10": 0.0, "rev-vdW-DF2": 0.0, "RPBE": 0.0}, "highest_filled_and_lowest_empty_level_from_the_upper_vacuum_eV": {"r²SCAN+rVV10": [-5.35, -3.67], "HSE06+rVV10": [-5.57, -3.53]}}, "top_of_the_path": {"height_A": 2.22, "nearest_neighbours_A": {"Se": [2.37, 2.37, 2.37]}, "guest_hirshfeld_moment_muB": 2.45, "guest_bader_charge_e": 0.99, "largest_move_of_a_sheet_atom_A": 0.61, "cell_moment_muB": {"r²SCAN+rVV10": 0.0, "HSE06+rVV10": 0.0, "rev-vdW-DF2": 0.0, "RPBE": 0.0}, "highest_filled_and_lowest_empty_level_from_the_upper_vacuum_eV": {"r²SCAN+rVV10": [-4.81, -4.24], "HSE06+rVV10": [-5.05, -4.14]}, "energy_of_bending_the_sheet_alone_eV": 1.01}, "path": {"about": "From above to below, in r²SCAN+rVV10, without the finer mesh. Energies count from the landing from above, and the images' include the smearing's entropy.", "steps": [{"minimum_eV": 0.0, "height_A": 2.42, "nearest_neighbours_A": {"Se": [2.37, 2.37, 2.37]}}, {"hop": "climbed", "top_eV": 0.01, "images_height_A": [2.42, 2.22, 1.38, 0.49, 0.12, 0.0], "images_eV": [0.0, 0.01, -0.97, -5.77, -7.66, -7.98], "images_cell_moment_muB": [0.0, 0.0, 0.0, 0.0, 0.0, 0.0]}, {"minimum_eV": -7.98, "height_A": 0.0, "nearest_neighbours_A": {"Se": [2.53, 2.53, 2.53, 2.53, 2.53, 2.53], "W": [3.3, 3.3, 3.3, 3.3, 3.3, 3.3]}}, {"hop": "climbed", "top_eV": 0.01, "images_height_A": [0.0, -0.06, -0.29, -0.84, -1.52, -2.22, -2.4], "images_eV": [-7.98, -7.85, -6.84, -3.37, -0.63, 0.01, 0.0], "images_cell_moment_muB": [0.0, 0.0, 0.0, 0.0, 0.0, 0.0, 0.0]}, {"minimum_eV": 0.0, "height_A": -2.4, "nearest_neighbours_A": {"Se": [2.37, 2.37, 2.37]}}], "crosses_this_far_from_the_axis_A": 0.0}, "structures": {"about": "Cartesian positions in Å, from r²SCAN+rVV10, of the guest and of 24 of the sheet's atoms about its way.", "cell": [[14.846, 8.572, 0.0], [-14.846, 8.572, 0.0], [0.0, 0.0, 17.0]], "empty": ["W 3.34 -0.06 0.00", "Se 5.00 -0.96 -1.69", "Se -3.28 1.87 1.69", "Se -3.23 1.89 -1.60", "Se 1.62 -0.92 1.52", "Se 1.77 -1.02 -1.77", "W -1.61 2.90 0.11", "Se 0.00 2.09 1.87", "Se 0.00 1.78 -1.42", "Se -1.64 4.77 -1.61", "W 1.61 2.90 0.11", "Se 3.28 1.87 1.69", "Se 3.23 1.90 -1.60", "Se 1.64 4.77 -1.61", "W -1.73 -2.85 -0.11", "Se 0.00 -3.72 1.54", "Se 0.00 -3.79 -1.74", "W 1.73 -2.85 -0.12", "Se 3.31 -3.81 1.62", "Se -3.31 -3.81 1.62", "Se -4.99 -0.96 -1.69", "W -3.34 -0.06 0.00", "Se -1.63 -0.92 1.52", "Se -1.76 -1.02 -1.76"], "landing_from_above": ["Mo 0.00 0.00 2.58", "W 3.39 -0.01 0.04", "Se 4.95 -0.96 -1.68", "Se -3.33 1.92 1.68", "Se -3.26 1.88 -1.63", "Se 1.97 -1.13 1.89", "Se 1.59 -0.92 -1.41", "W -1.68 2.94 0.04", "Se 0.00 2.27 1.89", "Se 0.00 1.84 -1.41", "Se -1.65 4.77 -1.67", "W 1.68 2.94 0.04", "Se 3.33 1.92 1.68", "Se 3.26 1.88 -1.63", "Se 1.65 4.77 -1.67", "W -1.70 -2.93 0.04", "Se 0.00 -3.84 1.68", "Se 0.00 -3.77 -1.63", "W 1.70 -2.93 0.04", "Se 3.37 -3.89 1.68", "Se -3.37 -3.89 1.68", "Se -4.95 -0.96 -1.68", "W -3.39 -0.01 0.04", "Se -1.96 -1.13 1.89", "Se -1.59 -0.92 -1.41"], "landing_from_below": ["Mo 0.00 0.00 -2.56", "W 3.39 -0.01 -0.04", "Se 5.05 -0.97 -1.68", "Se -3.26 1.88 1.63", "Se -3.33 1.92 -1.68", "Se 1.59 -0.92 1.41", "Se 1.97 -1.14 -1.89", "W -1.68 2.94 -0.04", "Se 0.00 1.84 1.41", "Se 0.00 2.27 -1.89", "Se -1.68 4.86 -1.68", "W 1.68 2.94 -0.04", "Se 3.26 1.88 1.63", "Se 3.33 1.92 -1.68", "Se 1.68 4.86 -1.68", "W -1.70 -2.93 -0.04", "Se 0.00 -3.77 1.63", "Se 0.00 -3.84 -1.68", "W 1.70 -2.93 -0.04", "Se 3.31 -3.81 1.67", "Se -3.31 -3.81 1.68", "Se -5.05 -0.97 -1.68", "W -3.39 -0.01 -0.04", "Se -1.59 -0.92 1.41", "Se -1.97 -1.14 -1.89"], "deepest_minimum": ["Mo 0.00 0.00 0.00", "W 3.30 -0.01 0.00", "Se 4.95 -0.95 -1.67", "Se -3.30 1.90 1.66", "Se -3.30 1.90 -1.66", "Se 1.65 -0.95 1.66", "Se 1.65 -0.95 -1.66", "W -1.65 2.86 0.00", "Se 0.00 1.91 1.66", "Se 0.00 1.91 -1.66", "Se -1.65 4.76 -1.67", "W 1.65 2.86 0.00", "Se 3.30 1.90 1.66", "Se 3.30 1.90 -1.66", "Se 1.65 4.76 -1.67", "W -1.65 -2.85 0.00", "Se 0.00 -3.81 1.66", "Se 0.00 -3.81 -1.66", "W 1.65 -2.85 0.00", "Se 3.30 -3.81 1.67", "Se -3.30 -3.81 1.67", "Se -4.95 -0.95 -1.67", "W -3.30 -0.01 0.00", "Se -1.65 -0.95 1.66", "Se -1.65 -0.95 -1.66"], "top_of_the_path": ["Mo 0.00 0.00 2.39", "W 3.39 -0.02 0.05", "Se 4.95 -0.96 -1.67", "Se -3.33 1.92 1.69", "Se -3.25 1.88 -1.62", "Se 2.01 -1.16 1.92", "Se 1.60 -0.92 -1.40", "W -1.68 2.95 0.05", "Se 0.00 2.32 1.92", "Se 0.00 1.85 -1.40", "Se -1.65 4.77 -1.67", "W 1.68 2.95 0.05", "Se 3.33 1.92 1.69", "Se 3.25 1.88 -1.62", "Se 1.65 4.77 -1.67", "W -1.71 -2.93 0.05", "Se 0.00 -3.85 1.69", "Se 0.00 -3.76 -1.62", "W 1.71 -2.93 0.05", "Se 3.38 -3.90 1.68", "Se -3.38 -3.90 1.68", "Se -4.95 -0.96 -1.67", "W -3.39 -0.02 0.05", "Se -2.01 -1.16 1.92", "Se -1.60 -0.92 -1.40"]}, "run_times": ["relaxation with r²SCAN+rVV10 in our DFT code (3 atoms): 8 s on 8 vCPUs (AMD EPYC).", "starting structures, relaxed by the learned potential PET-MAD-S 1.6 (80 atoms): 45 s on 4 vCPUs (AMD EPYC).", "r²SCAN+rVV10 relaxations in our DFT code, with searches for lower electronic states, 29 runs (80 to 81 atoms): 159 to 1,409 s each on 16 vCPUs (AMD EPYC, Intel Xeon).", "a search for resting places and paths, by the learned potential PET-MAD-S 1.6 (81 atoms): 212 s on 8 vCPUs (AMD EPYC).", "r²SCAN+rVV10 climbing elastic band in our DFT code, with a search for lower electronic states at its top, 2 runs (81 atoms): 1,072 to 1,473 s each on 16 vCPUs (AMD EPYC).", "single points in our DFT code, with searches for lower electronic states, by r²SCAN+rVV10, rev-vdW-DF2, RPBE, 6 runs (1 to 81 atoms): 29 to 971 s each on 16 vCPUs (AMD EPYC, Intel Xeon).", "HSE06+rVV10 single point in our DFT code, started from r²SCAN+rVV10's, with searches for lower electronic states, 6 runs (1 to 81 atoms): 16 to 51 s each on one H200.", "single points in our DFT code, with searches for lower electronic states, by r²SCAN+rVV10 (80 atoms): 231 s on 16 vCPUs (AMD EPYC).", "r²SCAN+rVV10 relaxation of the solid metal in our DFT code (1 atoms): 9 s on 8 vCPUs (AMD EPYC)."]}